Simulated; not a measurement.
{"step": "Al(CH3)2Cl* → Al(CH3)2* + Cl*", "face": "Ni₂Al₃(10-11)", "about": "Part of a network of reactions for the thermal atomic layer deposition of Ni2Al3 on itself. The slab was cut from the crystal at rev-vdW-DF2's lattice (a = 4.023, c = 4.895 Å), and is 8.5 Å thick, with its lowest 56% of atoms held and Al outermost. In rev-vdW-DF2 it had the lowest surface energy of 27 endings of 9 low-index faces that aren't polar, each in its smallest cell, at chemical potentials midway between those of the film's equilibria with its two neighbouring solids. In rev-vdW-DF2's tests of this slab with Cl, CO and an adatom, a finer k-mesh than the energies' moved an energy of adsorption by up to 0.01 eV (0.9%), a wider cell (where the site was the same) by 0.01 eV (0.9%), and more held layers by 0.04 eV (2.9%), where the percentages are of those energies' mean size.", "method": "Plane-wave PAW DFT in our DFT code. rev-vdW-DF2 made the structures and vibrations, from starts that learned potentials proposed, and r²SCAN+rVV10, optB88-vdW and RPBE are single points on those structures. optB88-vdW is close kin to rev-vdW-DF2, so their agreement shows little, and RPBE has no dispersion, so it binds large fragments too weakly. A star marks what is adsorbed. Each fragment is alone in its cell on a clean face, where a film that grows is crowded and rough. Energies are electronic, with no zero-point energy unless they say so. The slab is Al60Ni30, with its lowest 50 atoms held, in a cell of 1.21 nm² by 27.5 Å, with a dipole correction. Its k-mesh is 2×2 shifted for structures and 3×3 for energies, which are extrapolated from a Gaussian smearing of 0.2 eV. Each energy had a search for lower electronic states. rev-vdW-DF2's also tested for a magnet, and the other methods have spin only where it found one. Wavenumbers are with the slab held still, so by the reduced mass the stretch of a bond to one of its atoms is too low, by up to about half where that atom is much the lighter. Reactants and products are each at their lowest found, and apart, from runs that aren't among those timed here. For a metal complex that any cycle doses, a whole silane, H2, O2, O3 and N2O, that is only among the forms in which it lands from the gas. Free molecules and solids were relaxed in rev-vdW-DF2 too, in cells and meshes of their own, and each method has one cutoff for them and the slab. Atoms count as bonded within 1.22 times the sum of their covalent radii plus 0.1 Å, and hollows of different stacking aren't told apart.", "search": "The learned potential PET-MAD began 18 scans and 40 guesses with the bonds half made, and refined the lowest, which it also tried at 24 other places. Another learned potential climbed from 32 copies of the lowest tops. DFT tried 3 of the lowest paths, and a lower one may exist. Moves between sites and conformers are taken to be faster than the step. One calculator jumped between all these structures, which is the likely cause of any warning on its trajectory's energy.", "known_errors": ["Against 15 barriers of small molecules on Ru, Rh, Ir and NiAl, derived from measurements (three are those of functionals that match molecular beams, one of them RPBE), the mean absolute error was 0.41 eV (46% of the mean size) in rev-vdW-DF2, 0.50 (55%) in r²SCAN+rVV10, 0.35 (39%) in optB88-vdW and 0.16 (18%) in RPBE. On average rev-vdW-DF2 put the 7 from the gas 0.56 eV (77%) too low, the 5 splittings on the surface 0.29 eV (31%) too low and the 3 recombinations 0.28 eV (22%) too high. In rev-vdW-DF2, 29 differences between them of over 0.2 eV (0.87 on average) were 58% off, and 86% had the right sign. So rev-vdW-DF2 missed our pass mark (0.2 eV and 25%, with differences under 50% off and 85% right in sign). RPBE met it. Trends between faces are barely tested. No measured case had a halogen, a precursor or a large ligand, or was on Mo or a silicide.", "In all 26 whole reactions that were checked against tabulated enthalpies (of metal halides, carbonyls and RuO₄), all four methods put the way from the gaseous precursor to the film too far uphill, by a mean 1.6 to 1.9 eV a molecule (47% to 57% of the mean size). Their spread doesn't show this error, and how it's shared among the steps is unknown.", "A random 162 steps were searched again on PET-MAD alone, about three times as hard and from another seed. In rev-vdW-DF2 its top was over 0.1 eV lower (about 14% of a typical barrier) in 24, and that much higher in 11. Only 10 of the lower ones were converged saddles that lead to the products, and those were at most 0.5 eV lower.", "As a test of the program alone, VASP made r²SCAN+rVV10 single points on the same structures for 1099 steps of smaller fragments without spin. Its barriers differed from our DFT code's by a mean 0.004 eV (0.6% of their mean size), and by at most 0.03."], "outcome": "The top is a saddle that was converged on DFT's forces, with a negative curvature along its mode. DFT relaxations from its two sides gave the structures before and after it. Those could stop at 0.05 eV/Å, so either may be a shelf and no true minimum.", "top_above_the_reactants_eV": {"rev-vdW-DF2": 0.26, "r²SCAN+rVV10": 0.26, "optB88-vdW": 0.28, "RPBE": 0.25, "range": "0.03 eV, 11% of their mean size (0.02 eV without RPBE)"}, "top_above_the_free_molecule_eV": {"rev-vdW-DF2": -1.45, "r²SCAN+rVV10": -1.58, "optB88-vdW": -1.48, "RPBE": -0.68, "range": "0.90 eV, 69% of their mean size (0.13 eV without RPBE)", "signs": "agree"}, "reaction_energy_eV": {"rev-vdW-DF2": -0.07, "r²SCAN+rVV10": -0.16, "optB88-vdW": -0.02, "RPBE": -0.14, "range": "0.14 eV, of values near zero (0.14 eV without RPBE)", "signs": "too near zero to tell"}, "rates": {"about": "By transition-state theory, at kT/h over the highest in free energy of the top and the two sides, with no tunnelling, diffusion or count of equivalent paths. Where two fragments meet, a constant is per site, and is to be multiplied by both coverages. The adsorbate's atoms vibrate harmonically on a rigid slab, with imaginary modes and those under 50 cm⁻¹ raised to that, which understates the entropy of what is loosely bound.", "°C": [200, 300, 400], "forward": {"rev-vdW-DF2_zero_point_change_to_the_top_eV": -0.01, "rev-vdW-DF2_prefactor_over_the_top_at_300_°C_per_s": "5.4e+12", "log10_rate_constant_per_s": {"rev-vdW-DF2": [10.1, 10.5, 10.9], "r²SCAN+rVV10": [10.1, 10.5, 10.9], "optB88-vdW": [9.8, 10.3, 10.7], "RPBE": [10.1, 10.6, 10.9], "range": [0.3, 0.3, 0.2], "range_without_RPBE": [0.3, 0.2, 0.2]}}, "backward": {"rev-vdW-DF2_zero_point_change_to_the_top_eV": 0.0, "rev-vdW-DF2_prefactor_over_the_top_at_300_°C_per_s": "2.4e+12", "log10_rate_constant_per_s": {"rev-vdW-DF2": [8.9, 9.5, 9.9], "r²SCAN+rVV10": [8.0, 8.7, 9.3], "optB88-vdW": [9.2, 9.8, 10.2], "RPBE": [8.2, 8.9, 9.4], "range": [1.2, 1.1, 0.9], "range_without_RPBE": [1.2, 1.1, 0.9]}}, "from_the_gas": {"about": "Of an ideal gas that is trapped at every collision, and then either leaves or takes this step, on 15 sites a nm².", "collisions_per_site_and_s_at_10_Pa": [8400.0, 7600.0, 7000.0], "log10_chance_per_collision": {"rev-vdW-DF2": [0.0, 0.0, 0.0], "r²SCAN+rVV10": [0.0, 0.0, 0.0], "optB88-vdW": [0.0, 0.0, 0.0], "RPBE": [0.0, -0.2, -0.5], "range": [0.0, 0.2, 0.5], "range_without_RPBE": [0.0, 0.0, 0.0]}}}, "in_rev-vdW-DF2": {"apart": {"Al(CH3)2Cl*": "Al to 2 Al; C to 1 Al; Cl to 1 Al", "Al(CH3)2*": "Al to 4 Al; C to 1 Al", "Cl*": "Cl to 2 Al"}, "along_the_path": {"before": {"eV_against_the_top_on_the_structures_mesh": -0.11, "parting_Al1–Cl10_Å": 2.42, "bonded": "Al to 2 Al; C to 1 Al; Cl to 1 Al"}, "top": {"eV_against_the_top_on_the_structures_mesh": 0.0, "parting_Al1–Cl10_Å": 3.0, "bonded": "Al to 2 Al; C to 1 Al; Cl to 1 Al"}, "after": {"eV_against_the_top_on_the_structures_mesh": -0.31, "parting_Al1–Cl10_Å": 4.58, "bonded": "Al to 4 Al; C to 1 Al; Cl to 1 Al"}}, "at_the_top": {"bonds_to_the_slab_Å": {"Al1–Al(s)": [2.52, 2.77], "C6–Al(s)": [2.23], "Cl10–Al(s)": [2.26]}, "own_bonds_Å": {"Al1–C2": 1.97, "Al1–C6": 2.13}, "bader_charge_e": -1.35, "bader_charges_e": {"Al1": 1.06, "C2": -0.71, "C6": -0.93, "Cl10": -0.85}, "work_function_eV": {"clean": 3.87, "with_it": 4.03}, "largest_move_of_a_slab_atom_Å": 0.4, "wavenumbers_cm-1": "97i 63 70 82 96 100 146 164 191 213 246 278 423 528 610 629 633 671 1169 1203 1364 1383 1396 1404 2859 2925 2930 2996 3005 3016", "structure_Å": "Al1 0.00 0.00 2.21; C2 -0.47 -0.63 4.01; H3 -1.50 -0.34 4.28; H4 -0.39 -1.72 4.08; H5 0.21 -0.19 4.76; C6 -0.12 2.12 2.37; H7 -1.05 2.15 2.96; H8 0.75 2.09 3.06; H9 -0.03 3.13 1.93; Cl10 2.97 0.29 2.44; Al(s) 0.61 -0.88 -0.08; Al(s) -0.20 1.86 0.16; Al(s) 3.22 -0.04 0.22"}}, "run_times": ["a search for a fragment's poses with the learned potential PET-MAD (100 atoms): 1,161 s on 16 vCPUs (Intel Xeon).", "a search for a step's saddles with the learned potential PET-MAD (100 atoms): 652 s on 16 vCPUs (AMD EPYC).", "rev-vdW-DF2 search for a saddle and its ends in our DFT code, with the learned potential PET-MAD choosing the steps (100 atoms): 615 s on 16 vCPUs (AMD EPYC).", "rev-vdW-DF2 relaxation of a slab in our DFT code (90 atoms): 31 s on 16 vCPUs (AMD EPYC).", "rev-vdW-DF2 single point on a slab in our DFT code, with a search for lower electronic states, 3 runs (90 to 100 atoms): 22 to 587 s each on 16 vCPUs (AMD EPYC, Intel Xeon).", "r²SCAN+rVV10 single point on a slab in our DFT code, with a search for lower electronic states, 2 runs (90 to 100 atoms): 209 to 364 s each on 16 vCPUs (Intel Xeon).", "optB88-vdW single point on a slab in our DFT code, with a search for lower electronic states, 2 runs (90 to 100 atoms): 123 to 260 s each on 16 vCPUs (Intel Xeon).", "RPBE single point on a slab in our DFT code, with a search for lower electronic states, 2 runs (90 to 100 atoms): 91 to 205 s each on 16 vCPUs (Intel Xeon).", "searches for saddles and their ends with a learned potential, and not DFT (100 atoms): 26 s on one shared H100.", "rev-vdW-DF2 force constants of an adsorbate by finite differences in our DFT code, 2 runs (100 atoms): 500 to 570 s each on 16 vCPUs (AMD EPYC)."]}